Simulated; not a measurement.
{"formula": "ZrSnS4", "space_group": "Pmn2_1", "property": "one free layer's structure and bands, and the energy to peel it off the crystal", "method": {"name": "r²SCAN+rVV10, with HSE06 for the gap that is marked so", "program": "dft", "known_error": "In our tests its exfoliation energies lay within the wide scatter of measurements for three crystals and 35% under the one measurement for a fourth, the gaps of 11 monolayers were on average a fifth narrower than tunnelling spectra give on a substrate (which itself narrows them), and the ionisation energies of three dichalcogenides were within 0.15 eV of the usual values on a substrate, so that with the narrow gaps their affinities came out 0.4 to 0.6 eV too large, while wide-gap BN's ionisation energy was 1.5 eV too small. Those tests were all without HSE06."}, "notes": ["The layer's other figures leave out spin–orbit coupling.", "The shortest contact between the crystal's layers is S–S.", "The layer was relaxed with about 14 Å of vacuum between its images, keeping its symmetry, and wasn't tested for distortions or unstable vibrations. Its cell is converged to about 0.3% by its stress, with any steps made between relaxations in fixed cells.", "The space group and the ground state are the bulk crystal's, as are the sizes of the errors in the later notes, though their warnings about the method hold for the layer too."], "caution": "Some of these results are doubtful; see the notes after them.", "values": {"exfoliation_energy_meV_per_Å2": 16.3, "exfoliation_energy_meV_per_atom": 64, "layer_band_gap_eV": 0.65, "layer_gap_is_direct": false, "layer_least_direct_gap_eV": 1.25, "layer_valence_top_at": "Γ", "layer_conduction_bottom_at": "S", "layer_band_gap_hse06_eV": 1.16, "layer_band_gap_with_spin_orbit_eV": 0.63, "layer_ionisation_energy_eV": 6.93, "layer_electron_affinity_eV": 6.28, "layer_magnetic_order": "none", "layer_thickness_between_outermost_nuclei_Å": 2.91, "layer_strain_when_freed_percent": 0.0, "layer_spacing_in_the_crystal_Å": 5.95, "shortest_contact_between_layers_Å": 3.7}, "structure": {"free_layer": {"layer_group_in_its_standard_setting": "p2/m11", "cell": {"a": 3.658, "b": 6.422, "gamma": 90.0}, "columns": ["element", "x", "y", "height_Å"], "atoms": [["Zr", 0.0, 0.0, 0.0], ["Sn", 0.5, 0.5, 0.0], ["S", 0.5, 0.1622, -1.456], ["S", 0.0, 0.6605, -1.454], ["S", 0.0, 0.3395, 1.454], ["S", 0.5, 0.8378, 1.456]], "relaxed_in": "r²SCAN+rVV10"}, "bulk_crystal": {"cell": {"a": 3.658, "b": 6.422, "c": 11.894}, "sites": [["Zr", "2a", 0, 0.0825, 0], ["Sn", "2a", 0, 0.4186, 0.4997], ["S", "2a", 0, 0.0803, 0.622], ["S", "2a", 0, 0.4213, 0.1222], ["S", "2a", 0, 0.7425, 0.8774], ["S", "2a", 0, 0.7559, 0.3775]], "relaxed_in": "r²SCAN+rVV10", "starting_structure": "a calculated one from the Open Quantum Materials Database"}}, "ground_state": {"method": "r²SCAN+rVV10", "program": "dft", "energy_above_hull_meV_per_atom": 68, "magnetic_order": "none"}, "notes_on_the_results": {"notes": ["Where the edges lie is less sure than the gap, since other valleys may come close.", "In HSE06, by the DFT code, at the same positions and without spin–orbit coupling, the layer's gap is 1.16 eV, indirect by 0.61 eV. The crystal's gap in HSE06 is 0.93 eV.", "In the DFT code's r²SCAN+rVV10, the layer's gap is 0.63 eV with spin–orbit coupling and 0.65 eV without.", "The remaining notes are on the crystal's structure and ground state.", "In r²SCAN+rVV10, a gap as narrow as this crystal's is often half the real one, or less."]}, "run_times": {"this_property": ["r²SCAN+rVV10 single point, 4 runs: from 9 s (6 atoms, 45 k-points, cell with vacuum) to 18 s (12 atoms, 180 k-points) on 4 vCPUs (AMD EPYC), summing to 45 s.", "r²SCAN+rVV10 single point, 4 runs (12 atoms, 180 k-points): 8 to 17 s each on 16 vCPUs (AMD EPYC), summing to 53 s.", "r²SCAN+rVV10 relaxation in a fixed cell, 3 runs (6 atoms, 45 k-points, cell with vacuum, 4 steps): 5 to 7 s each on 16 vCPUs (AMD EPYC), summing to 19 s.", "r²SCAN+rVV10 single point with band energies, 2 runs (6 atoms, 45 k-points, bands at 115 k-points, cell with vacuum): 7 to 8 s each on 16 vCPUs (AMD EPYC).", "r²SCAN+rVV10 single point with band energies, 2 runs (6 atoms, 45 k-points, bands at 24 k-points, cell with vacuum): 14 s each on 4 vCPUs (AMD EPYC).", "HSE06 single point with band energies (6 atoms, 70 k-points, bands at 7 k-points): 26 s on 32 vCPUs (AMD EPYC).", "HSE06 single point (12 atoms, 64 k-points): 21 s on 16 vCPUs (AMD EPYC).", "r²SCAN+rVV10+SOC single point with band energies (6 atoms, 30 k-points, bands at 13 k-points): 9 s on 16 vCPUs (AMD EPYC).", "Together these used 50 vCPU-minutes."]}}